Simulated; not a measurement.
{"defect": "interstitial O", "place": "2.8 Å into the amorphous SiO₂ from interface 1, the Si face, (0001), of 4H-SiC under SiO₂", "stack": "SiO₂ on the polar faces of 4H-SiC (model 3)", "series": ["interstitial O in a stack of SiO₂ on the polar faces of 4H-SiC (model 3), by its depth at interface 1, the Si face, (0001), of 4H-SiC under SiO₂"], "model": "The clean cell has 280 atoms and is 11.1 × 11.1 Å in the plane. It repeats 15 Å of 4H-SiC and 12 Å of amorphous SiO₂, with no vacuum. In the plane the 4H-SiC has r²SCAN's lattice constant (a = 3.078 Å). The film is one small, fully bonded network of about 2.2 g/cm³, which stands in for the glass. Interface 1 has 11 Si–O bonds to the film, with one C adatom on a hollow between three Si (the H3 site). Interface 2 has six C–Si and three C–O bonds to the film. The cell is one of 48 networks that were annealed by switching bonds under a model of springs, with eight H atoms on chosen sorts of site. The learned potential PET-MAD relaxed the lowest, and r²SCAN chose among eight for a low energy, a clean gap, a small field in the channel and a usual density. The cell was aged until 47 anneals and pushes with PET-MAD proposed nothing that r²SCAN put 0.01 eV lower. r²SCAN then relaxed its atoms and its period. A real interface has many local structures, and this is only one.", "method": "Plane-wave PAW DFT in our DFT code, with waves that fade out about a cutoff of 510 eV and end at 561, the one k-point (¼, ¼, ¼) and 0.01 eV of Gaussian smearing. The meta-GGA r²SCAN and the screened hybrid HSE06 each relaxed all the atoms, at a fixed lattice. The learned potential PET-MAD, which knows no charge, relaxed 76 starts near this site and proposed 30 forms. Rough neutral single points, and then the relaxed states' orbitals, suggested which charges could be stable with the Fermi level between about -1.6 and 4.7 eV on HSE06's scale below. No charge past ±4 was tried, nor past ±2 in a cell that differs from the clean one only by an O atom or an added H. r²SCAN relaxed the likeliest forms, and some that were built by rule, with the charge +2, +1, 0, −1 or −2. In each charge that it held, it also relaxed any new form among the lowest two that another learned potential found from those forms and 32 or more distortions. That search had two rounds, whose starts and forms are counted together, repeats included. The second had more and other distortions, and handed up to twice as many forms to r²SCAN. HSE06 relaxed the lowest of them and further starts, with the charge +1, 0, −1 or −2. Each charge's lowest state was then solved again, in every functional, with a free spin and a search for lower electronic states. A charge counts only if it stays at the defect. Its periodic images are removed by this study's own solution of Komsa and Pasquarello's model, with a Gaussian charge and a fitted dipole between layers of calculated permittivity, lined up at the far atoms. As a check, HSE06 relaxed each state again in a cell of twice the area, without that search. A layer's band edges are calculated apart, in the same functional on a k-mesh, and lined up by the potential at its inner atoms. They are the bulk material's, and lack a thin layer's confinement, though a monolayer's are those of the lone sheet. A crystal's have r²SCAN's shift from spin–orbit coupling, which nothing else has, and a glass's lie in the tails of its bands. No energy has vibrations or temperature.", "known_errors": "Against 10 measured levels of dangling bonds at Si and SiC under SiO₂, HSE06 was 0.58 eV off on average (28% of the gap). That failed our check, as it did no better between like cases than predicting no change. On Si its +1/0 levels were on average 0.31 eV too low (28%), and its 0/−1 levels 0.13 eV too high (12%). On SiC those of a C adatom over a second-layer C, which may not be the measured centre, were 2.01 eV too high (62%). On the hollow site, which was tried afterwards, its +1/0 level was 0.43 eV too low (13%), and its 0/−1 level 0.92 eV too high (28%). Against 46 measured levels of main-group defects in bulk crystals, placed in the middle of such stacks' channels, HSE06 gave a value for 43, and was 0.13 eV off on average (7% of the gap). That missed our marks, but beat predicting no change between like cases. Against 24 measured levels of transition metals placed likewise, HSE06 was 0.18 eV off on average (13% of the gap). That passed our check. Against 9 measured levels in insulators, which are less surely assigned, HSE06 gave a value for 7, and was 0.54 eV off on average (8% of the insulator's calculated gap), mostly too low. That missed our marks, but beat predicting no change between like cases. Against 36 measured valence offsets at insulators, HSE06 was 0.73 eV off on average (36% of their size), mostly too low. That missed our marks, but beat predicting no change between like cases. HSE06's isotropic hyperfine couplings were a median of 22% from 9 measured ones. That missed our marks, but beat predicting no change between like cases. This stack's HSE06 barrier for holes from 4H-SiC into amorphous SiO₂, at its (0001) face, is 0.30 eV (11%) under the median of 4 laboratories' measurements, which span 1.1 eV. This stack's HSE06 barrier for electrons from the valence edge of 4H-SiC into amorphous SiO₂, at its (0001) face, is 1.05 eV (18%) under one laboratory's measurement. A 4×4 k-mesh moved r²SCAN's formation energies of seven defects by up to 0.03 eV (about 1%) in a stack on Si that is 12 Å wide, and a Si vacancy's by 0.18 eV (about 5%) in one of 11 Å. The search for forms had one round unless the method says two, and it can miss a lower one, above all in a glass. After one round, a harder search put some charge over 0.1 eV lower in r²SCAN in 18 of 70 random defects, by 0.55 eV on average (19% of those formation energies) and up to 1.3. After two, a third round did so in 8 of 50 others, by 0.47 eV on average (23% of those formation energies) and up to 1.0. A state with fewer than two unpaired electrons had our DFT code's light search for lower electronic states, and its standard one lowered none of 180 such states. In 139 defects, VASP's r²SCAN levels on the same structures differed by 0.02 eV on average (0.8% of the first layer's HSE06 gap).", "notes": ["In HSE06's charge 0 the added atom has pushed one of the stack's own over 2 Å away. The place given is the added atom's, and the trap may lie several Å from it.", "The defect may have further levels in its own layer's wider gap, since a charge whose orbital lies in the bands of 4H-SiC can't be kept on it here."], "conventions": "Edges, levels and orbitals count from each functional's own valence edge of 4H-SiC, where that layer comes nearest to the defect. A formation energy has the Fermi level there, and exchanges atoms with O₂ molecules. Atoms keep their numbers in the clean stack. The near atoms' places count from the defect's centre, with z across the layers. Each is at its periodic image nearest that, so a bond may cross the cell's edge. An IAO charge is an atom's charge in our DFT code's intrinsic atomic orbitals. A distortion includes any shift of whole layers against each other, which so small a cell can exaggerate.", "band_edges_eV": {"HSE06": {"4H-SiC": {"valence": 0.0, "conduction": 3.13}, "amorphous SiO₂": {"valence": -2.6, "conduction": 4.87}}, "HISS": {"4H-SiC": {"valence": 0.0, "conduction": 3.67}, "amorphous SiO₂": {"valence": -2.97, "conduction": 5.58}}, "TASK": {"4H-SiC": {"valence": 0.0, "conduction": 2.96}, "amorphous SiO₂": {"valence": -2.41, "conduction": 6.09}}, "r²SCAN": {"4H-SiC": {"valence": 0.0, "conduction": 2.6}, "amorphous SiO₂": {"valence": -2.16, "conduction": 4.2}}, "G₀W₀ from HSE06, in the bulk crystal, on HSE06's scale, with no like correction to the defect's levels": {"known_error": "G₀W₀'s edges aren't shown to be better than the hybrids'. It has no vertex terms or vibrations, its gap of Si is 1.41 eV, or 26% over the 1.12 measured at room temperature, and a start from r²SCAN made seven crystals' gaps 6 to 15% narrower.", "4H-SiC": {"valence": -0.68, "conduction": 3.01}}}, "lowest held charges as the Fermi level rises through the gap of 4H-SiC": {"HSE06": ["0", "−1", "−2"], "HISS": ["0", "−1", "−2"], "TASK": ["0", "−1", "−2"], "r²SCAN": ["0", "−1", "−2"]}, "charge_transition_levels": [{"charges": "0/−1", "eV": {"HSE06": 1.39, "HISS": 1.65, "TASK": 0.28, "r²SCAN": 0.83}, "against 4H-SiC": {"in the gap": ["HSE06", "HISS", "TASK", "r²SCAN"]}, "in_HSE06": {"both_charges_can_be_the_lowest": true, "mass_weighted_distortion_angstrom_root_u": 7.3, "note": "The two charges differ in their bonds, so the distortion and any relaxation energy include that rebonding, which may have a barrier.", "from the edges of 4H-SiC, eV": {"over_valence": 1.39, "under_conduction": 1.75}, "from the edges of amorphous SiO₂, eV": {"over_valence": 3.99, "under_conduction": 3.48}, "eV in a cell of twice the area": 1.39}}, {"charges": "−1/−2", "eV": {"HSE06": 2.01, "HISS": 2.5, "TASK": 1.83, "r²SCAN": 1.56}, "against 4H-SiC": {"in the gap": ["HSE06", "HISS", "TASK", "r²SCAN"]}, "in_HSE06": {"both_charges_can_be_the_lowest": true, "mass_weighted_distortion_angstrom_root_u": 7.4, "note": "The two charges differ in their bonds, so the distortion and any relaxation energy include that rebonding, which may have a barrier.", "from the edges of 4H-SiC, eV": {"over_valence": 2.01, "under_conduction": 1.13}, "from the edges of amorphous SiO₂, eV": {"over_valence": 4.61, "under_conduction": 2.86}, "at the fixed atoms of charge −2": {"vertical_level_eV": 0.37, "relaxation_energy_eV": 1.63}, "eV in a cell of twice the area": 2.07}}], "U = E(q+1) + E(q−1) − 2E(q), in eV, by q": {"−1": {"HSE06": 0.62, "HISS": 0.84, "TASK": 1.55, "r²SCAN": 0.73}}, "charge_states": [{"charge": "0", "formation_energy_eV": {"HSE06": 1.66, "HISS": 1.65, "r²SCAN": 1.54}, "in_HSE06": {"net_spin_moment_mu_B": 0, "atoms": [{"atom": "O281", "bonds_angstrom": {"Si203": 1.617, "Si208": 1.621}, "bond_angles_degrees": [116.9], "iao_charge": -0.91}, {"atom": "Si203", "bonds_angstrom": {"O277": 1.598, "O278": 1.602, "O281": 1.617, "O279": 1.655}, "bond_angles_degrees": [104.0, 105.2, 107.4, 110.3, 114.3, 116.0], "iao_charge": 1.83, "iao_charge_in_the_clean_stack": 1.82}, {"atom": "O221", "bonds_angstrom": {"O279": 1.438, "Si180": 1.681}, "bond_angles_degrees": [113.3], "iao_charge": -0.46, "iao_charge_in_the_clean_stack": -0.89}, {"atom": "Si208", "bonds_angstrom": {"O229": 1.612, "O281": 1.621, "O260": 1.622, "O276": 1.635}, "bond_angles_degrees": [107.0, 107.1, 107.9, 108.5, 112.7, 113.3], "iao_charge": 1.8, "iao_charge_in_the_clean_stack": 1.81}, {"atom": "O279", "bonds_angstrom": {"O221": 1.438, "Si203": 1.655}, "bond_angles_degrees": [100.1], "iao_charge": -0.49, "iao_charge_in_the_clean_stack": -0.91}], "new_bonds_angstrom": {"Si203–O281": 1.62, "Si208–O281": 1.62, "O221–O279": 1.44}, "broken_bonds_angstrom": {"Si203–O221": 2.38, "Si208–O279": 3.23}, "largest_move_of_a_host_atom_angstrom": {"within 5 Å": 2.11, "beyond": 0.19}, "included_correction_for_periodic_images_eV": 0.0, "near_atoms_angstrom": {"O281": [0.0, 0.0, 0.0], "Si203": [0.94, 1.1, -0.73], "Si208": [-0.52, -1.24, -0.91], "O279": [2.33, 0.26, -1.08], "O278": [0.15, 1.62, -2.02], "O260": [0.69, -1.65, -1.9], "O229": [-0.82, -2.48, 0.07], "O276": [-1.8, -0.84, -1.85], "O277": [1.28, 2.4, 0.12], "O249": [0.09, 1.89, 2.37], "O243": [-3.19, 0.64, 0.4], "O232": [-2.09, -0.3, 2.52], "Si195": [1.15, 2.86, 1.64], "O230": [0.03, -1.96, 3.08], "O221": [3.0, 1.22, -1.91], "Si192": [-1.13, -0.97, 3.63], "Si169": [0.05, 1.48, -3.63], "Si180": [2.99, 0.8, -3.54]}}, "change of HSE06's formation energy in a cell of twice the area, eV": 0.01, "higher_forms_without_the_electronic_search": {"HSE06": [{"eV_higher": 0.05, "net_spin_moment_mu_B": 0, "new_bonds_angstrom": {"Si192–O281": 1.66, "O232–O281": 1.44}, "broken_bonds_angstrom": {"Si192–O232": 2.23}}], "r²SCAN": [{"eV_higher": 0.1, "net_spin_moment_mu_B": 0, "new_bonds_angstrom": {"Si203–O281": 1.62, "Si208–O281": 1.63, "O221–O279": 1.45}, "broken_bonds_angstrom": {"Si203–O221": 2.67, "Si208–O279": 3.88}}, {"eV_higher": 0.63, "net_spin_moment_mu_B": 0, "new_bonds_angstrom": {"Si213–O281": 1.67, "O249–O281": 1.46}, "broken_bonds_angstrom": {"Si213–O249": 2.42}}]}}, {"charge": "−1", "formation_energy_eV": {"HSE06": 3.05, "HISS": 3.31, "r²SCAN": 2.37}, "in_HSE06": {"net_spin_moment_mu_B": 1, "atoms": [{"atom": "O281", "bonds_angstrom": {"Si208": 1.584, "Si203": 1.73}, "bond_angles_degrees": [115.3], "iao_charge": -0.9}, {"atom": "O279", "bonds_angstrom": {"Si203": 1.702}, "iao_charge": -0.57, "iao_charge_in_the_clean_stack": -0.91}, {"atom": "Si208", "bonds_angstrom": {"O281": 1.584, "O229": 1.627, "O260": 1.637, "O276": 1.651}, "bond_angles_degrees": [106.5, 106.9, 106.9, 109.1, 111.5, 115.4], "iao_charge": 1.79, "iao_charge_in_the_clean_stack": 1.81}], "new_bonds_angstrom": {"Si203–O281": 1.73, "Si208–O281": 1.58}, "broken_bonds_angstrom": {"Si208–O279": 3.23}, "largest_move_of_a_host_atom_angstrom": {"within 5 Å": 1.93, "beyond": 0.08}, "hirshfeld_spins": {"O279": 0.87}, "hyperfine_couplings_MHz": [{"atom": "O279", "isotope": "O-17", "isotropic": -42.4, "principal_values": [-320.0, 95.6, 97.3]}, {"atom": "O281", "isotope": "O-17", "isotropic": -33.0, "principal_values": [-57.7, -20.8, -20.5]}, {"atom": "Si203", "isotope": "Si-29", "isotropic": 39.2, "principal_values": [37.6, 39.6, 40.5]}, {"atom": "O221", "isotope": "O-17", "isotropic": -24.4, "principal_values": [-33.3, -20.0, -19.8]}], "included_correction_for_periodic_images_eV": 0.16, "near_atoms_angstrom": {"O281": [0.05, 0.14, -0.08], "Si208": [-0.46, -1.11, -0.91], "Si203": [1.39, 0.99, -0.76], "O279": [2.3, 0.04, 0.32], "O229": [-0.73, -2.39, 0.05], "O278": [0.3, 1.55, -2.01], "O260": [0.76, -1.52, -1.93], "O276": [-1.79, -0.84, -1.85], "O277": [1.46, 2.49, -0.04], "O249": [0.2, 1.89, 2.26], "O232": [-2.06, -0.29, 2.5], "O243": [-3.19, 0.62, 0.39], "O221": [2.69, 0.86, -1.86], "Si195": [1.27, 2.85, 1.48], "O230": [0.01, -2.02, 3.08], "Si169": [0.07, 1.47, -3.58], "Si192": [-1.09, -0.96, 3.6]}}, "change of HSE06's formation energy in a cell of twice the area, eV": 0.01, "higher_forms_without_the_electronic_search": {"HSE06": [{"eV_higher": 0.15, "net_spin_moment_mu_B": 1, "new_bonds_angstrom": {"Si195–O281": 1.68, "Si203–O281": 1.72}}], "r²SCAN": [{"eV_higher": 0.11, "net_spin_moment_mu_B": 1, "new_bonds_angstrom": {"Si195–O281": 1.68, "Si203–O281": 1.72}}, {"eV_higher": 0.29, "net_spin_moment_mu_B": 1, "new_bonds_angstrom": {"Si208–O281": 1.65}}, {"eV_higher": 0.48, "net_spin_moment_mu_B": 1, "new_bonds_angstrom": {"Si203–O281": 1.62, "Si208–O281": 1.65, "Si211–O279": 1.75}, "broken_bonds_angstrom": {"Si203–O279": 4.13}}]}}, {"charge": "−2", "formation_energy_eV": {"HSE06": 5.06, "HISS": 5.8, "r²SCAN": 3.93}, "in_HSE06": {"net_spin_moment_mu_B": 0, "atoms": [{"atom": "O281", "bonds_angstrom": {"Si195": 1.674, "Si203": 1.695}, "bond_angles_degrees": [93.6], "iao_charge": -0.95}], "new_bonds_angstrom": {"Si195–O281": 1.67, "Si203–O281": 1.7}, "largest_move_of_a_host_atom_angstrom": {"within 5 Å": 1.35, "beyond": 0.17}, "localised_orbitals": [{"eV": 0.81, "spin": "both", "filling": 1.0, "share_on_the_near_atoms": 0.95, "largest_shares": {"O277": 0.56, "O281": 0.23}}, {"eV": 1.27, "spin": "both", "filling": 1.0, "share_on_the_near_atoms": 0.98, "largest_shares": {"O277": 0.6, "O281": 0.29}}], "included_correction_for_periodic_images_eV": 0.66, "near_atoms_angstrom": {"O279": [0.24, 0.08, -0.13], "Si208": [-0.36, -1.13, -0.94], "Si203": [1.25, 1.33, -0.7], "O229": [-0.66, -2.41, 0.03], "O278": [0.13, 1.55, -2.05], "O276": [-1.72, -0.85, -1.86], "O277": [2.23, 1.34, 0.66], "O260": [0.8, -1.64, -1.97], "O249": [0.27, 1.88, 2.29], "O281": [0.81, 2.89, -0.19], "O232": [-2.01, -0.3, 2.5], "O243": [-3.16, 0.62, 0.38], "O221": [2.53, 0.9, -1.81], "Si195": [1.43, 2.68, 1.35], "O230": [0.06, -2.01, 3.13], "Si192": [-1.04, -0.93, 3.62], "Si169": [0.03, 1.46, -3.61]}}, "change of HSE06's formation energy in a cell of twice the area, eV": 0.08, "higher_forms_without_the_electronic_search": {"r²SCAN": [{"eV_higher": 0.78, "net_spin_moment_mu_B": 0, "new_bonds_angstrom": {"Si203–O281": 1.69, "Si208–O281": 1.58}, "broken_bonds_angstrom": {"Si203–O278": 3.1, "Si208–O279": 3.85}}, {"eV_higher": 0.82, "net_spin_moment_mu_B": 0, "new_bonds_angstrom": {"Si203–O281": 1.66, "Si208–O278": 1.85, "Si208–O281": 1.64}, "broken_bonds_angstrom": {"Si203–O278": 2.97, "Si208–O279": 4.17}}]}}], "to_add_to_HSE06's_formation_energies_eV": {"with O from amorphous SiO₂ that is in equilibrium with the element Si": 4.29}, "charges_tried_and_not_held": {"HSE06": {"+1": "a hole lay in the stack's own filled states, wholly or in part"}, "r²SCAN": {"+2": "a hole lay in the stack's own filled states, wholly or in part", "+1": "a hole lay in the stack's own filled states, wholly or in part"}}, "agreement_of_the_functionals": {"formation_energies_of_one_sign": "3 of 3"}, "run_times": ["r²SCAN relaxation in our DFT code, 27 runs (280 to 281 atoms): 40 to 736 s each on 16 vCPUs (AMD EPYC, AMD EPYC 9755, Intel Xeon, Intel Xeon 6975P-C).", "search of the defect's forms with the learned potential PET-MAD, 2 runs (281 atoms): 568 to 947 s each on 16 vCPUs (AMD EPYC).", "r²SCAN single point with a search for lower states in our DFT code, 5 runs (280 to 281 atoms): 90 to 281 s each on 16 vCPUs (AMD EPYC, Intel Xeon).", "r²SCAN rough single points on the proposed forms in our DFT code, 7 runs (281 atoms): 53 to 254 s each on 16 vCPUs (AMD EPYC, AMD EPYC 9755, Intel Xeon).", "relaxations with a learned potential, and not DFT, 6 runs (281 atoms): 9 to 17 s each on one shared H100.", "HSE06 relaxation in our DFT code, 7 runs (280 to 281 atoms): 263 to 3,319 s each on 16 vCPUs (AMD EPYC, AMD EPYC 9755, Intel Xeon).", "HSE06 single point with a search for lower states in our DFT code (280 atoms): 31 s on one H200.", "HSE06 single point with a search for lower states in our DFT code, 4 runs (281 atoms): 579 to 1,676 s each on 32 vCPUs (AMD EPYC, Intel Xeon).", "HISS single point with a search for lower states in our DFT code, 3 runs (281 atoms): 596 to 690 s each on 32 vCPUs (AMD EPYC).", "HISS single point with a search for lower states in our DFT code (280 atoms): 70 s on one H200.", "TASK single point with a search for lower states in our DFT code, 4 runs (280 to 281 atoms): 89 to 253 s each on 16 vCPUs (AMD EPYC, Intel Xeon 6975P-C, Intel Xeon Platinum 8488C).", "HSE06 relaxation in our DFT code (560 atoms): 70 s on one H200.", "HSE06 relaxation in our DFT code, 3 runs (561 atoms): 40 to 72 s each on one H100."]}